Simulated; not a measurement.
{"formula": "Ag3PO4", "space_group": "R3c", "property": "second-order optical susceptibility", "method": {"name": "r²SCAN perturbation theory to third order, for the electrons at low frequency with the ions held", "program": "The DFT code, with our own scripts for the figures over directions", "known_error": "In our tests on CdTe, ZnGeP₂, GaAs and ZnO, whose gaps in r²SCAN are under 1.5 eV, the largest entries were 1.2, 1.2, 1.35 and 3.2 times those measured with infrared light (ZnO's by Zu et al., arXiv:2304.14532), and a smaller entry was far rougher."}, "notes": ["The response has local fields but no excitons, and keeps r²SCAN's own gap, which is about 0.9 eV on its k-mesh, though a mesh can miss the band edges.", "d is half of χ⁽²⁾, in Voigt's notation with x along a and z along c. Symmetry, and Kleinman's at low frequency, gives the entries that aren't listed, and all change sign in the inverted crystal.", "A powder's d is Kurtz and Perry's root mean square over orientations, which ignores phase matching. The largest d is a size, without its sign.", "The remaining notes are on the crystal's structure and ground state.", "r²SCAN puts Cu's and Ag's filled d levels too high, so such a compound's gap is typically 0.8 to 1.5 eV too narrow, and can close."], "caution": "The crystal's structure or ground state is in some doubt; see the notes after the results.", "values": {"powder_d_pm_per_V": 1.92, "largest_d_with_pump_and_harmonic_polarised_alike_pm_per_V": 4.05, "light_polarised_for_that_d": "along c", "d_pm_per_V": {"d33": 4.05, "d31": 0.47, "d22": -0.23}, "refractive_indices_for_light_polarised": {"across c": 2.042, "along c": 2.051}, "miller_ratio_pm_per_V": 0.059}, "measured": ["Measured on Ag3PO4 (cubic H2_1, P-43n): refractive index 1.975 (at 589 nm).", "Measured on Ag3PO4 (cubic, H2_1 type): refractive index 1.975 (at 589 nm).", "Measured on Ag3PO4 (P-43n): refractive index 1.975 (powder, at 589 nm, grain immersion in index oils)."], "structure": {"cell": {"a": 8.51, "c": 10.457}, "sites": [["Ag", "18b", 0.0337, 0.2652, 0], ["P", "6a", 0, 0, 0.2318], ["O", "6a", 0, 0, 0.0815], ["O", "18b", 0.087, 0.1984, 0.2785]], "relaxed_in": "r²SCAN", "starting_structure": "a calculated one from the Alexandria database"}, "ground_state": {"method": "r²SCAN", "program": "dft", "energy_above_hull_meV_per_atom": 10, "magnetic_order": "none"}, "notes_on_the_results": {"notes": ["Miller's ratio is the powder's d over the cube of the mean linear susceptibility. The run bounds its own numerical error at 0.03 pm/V in an entry of d.", "The remaining notes are on the crystal's structure and ground state.", "The crystal lies 10 meV per atom above another structure of this formula, one built by analogy with a form of Ag₃VO₄, in space group C2/c."]}, "run_times": {"this_property": ["r²SCAN DFPT Raman tensors and χ⁽²⁾ with their ground state (16 atoms, 4×4×4 k-mesh, 6×6×6 k-mesh for the density and further k-points of its own for the field's response): 3.1 min on 16 vCPUs (Intel Xeon)."]}}